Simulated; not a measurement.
{"formula": "Cd2TeSe", "space_group": "I-42d", "property": "point defect", "of": {"defect": "N on Te's site"}, "method": {"name": "r²SCAN+rVV10 supercell at one k-point, searched from several starting structures in PBEsol, corrected for its size, and set against HSE06's band edges", "program": "VASP 6.6.1, with our DFT code for the band edges and the permittivity, and pydefect 0.10.1 for the correction", "known_error": "Twenty-four acceptors' levels were 0.26 eV from measured ones on average, and mostly too deep; formation energies were 0.5 eV off for Schottky and Frenkel pairs, nearly all in halides, and a like calculation of neutral oxygen vacancies was 0.8 eV off."}, "notes": ["Charges from +1 to −1 were calculated, in a supercell of 48 atoms whose images lie 11.8 Å apart. There, at one mean-value k-point, away from Γ, VASP relaxed six defect structures with PBEsol, and then, with r²SCAN+rVV10, the best at each charge that the defect held. A relaxation stops, often at its first step in the second functional, once it is predicted to gain under 4 meV more in the first or 8 meV in the second, and that gain is counted. One that runs out of steps may have up to 50 meV left. The size correction (after Kumagai and Oba) uses a static permittivity of 10.3.", "Only the nearest neighbours are listed, so longer bonds may be left out.", "The remaining notes are on the crystal's structure and ground state.", "Without spin–orbit coupling, a narrow gap in r²SCAN+rVV10 of a compound of Sb, Te, Hg or Tl can be too wide as well as too narrow.", "With spin–orbit coupling a gap in r²SCAN+rVV10 is usually too narrow, so it needn't be nearer the real one than the gap without."], "caution": "Some of these results are doubtful; see the notes after them.", "values": {"stable_charges": null, "transition_levels": null, "formation_energy_with_fermi_level_at_valence_band_top_eV": null, "formation_energy_with_fermi_level_in_mid_gap_eV": null}, "structure": {"cell": {"a": 6.308, "c": 12.609}, "sites": [["Cd", "8d", 0.2721, 0.25, 0.125], ["Te", "4a", 0, 0, 0], ["Se", "4b", 0, 0, 0.5]], "relaxed_in": "r²SCAN+rVV10", "starting_structure": "a calculated one from the Alexandria database"}, "ground_state": {"method": "r²SCAN+rVV10", "program": "our DFT code", "energy_above_hull_meV_per_atom": 7, "magnetic_order": "none"}, "notes_on_the_results": {"notes": ["The band edges are HSE06's, by our DFT code, 1.5 eV apart. Aligned by the mean electrostatic potential, HSE06's valence-band top lies 0.23 eV below r²SCAN+rVV10's, and its conduction-band bottom 0.21 eV above r²SCAN+rVV10's, whose gap is 1.03 eV with the supercell's settings. These values leave out spin–orbit coupling, which narrows the ground state's gap by 0.19 eV. Unless it is said below, a deep level stays put while those edges move, so its depth changes by that edge's shift.", "The defect's levels aren't settled, since at a charge of +1 the whole cell rearranged. Started from the same rearrangement, the perfect supercell gains nothing that matters in PBEsol, so the rearrangement is the defect's own, and reaches too far for this cell.", "The study goes on without counting those runs of the defect, so none of the numbers below is settled. That leaves no calculated state at a charge of +1, though one there may be stable. It may lie far lower, so any formation energy below may be far too high, and any charge beyond those that were calculated is a guess. As the Fermi level rises through the gap, the defect's charge goes from 0 to −1. (0/−1) is shallow: no deeper state of its hole was found, and a hydrogen-like model with a calculated band mass of 0.41 free-electron masses binds it by roughly 0.052 eV.", "At a charge of −1, it has 4 Cd at 2.20 Å, where Te had 4 Cd at 2.81 Å.", "Formation energy, not settled: 3.00 eV with the Fermi level in mid-gap (3.68 eV at the valence-band top and 2.27 eV at the conduction-band bottom), under the conditions of growth that favour the defect most, with chemical potentials, counted from the elements at 0 K, of −1.03 eV for N and −1.03 eV for Te, in equilibrium with elemental Cd, N₂ gas at 1000 K and 1 bar and solid CdSe from the Materials Project. These energies put the crystal 7 meV per atom above its competing phases of other formulas, which is within the functional's error, so it is taken as level with them, which narrows the chemical potentials' range or fixes them.", "At a charge of +1 at least one starting structure didn't settle, or rearranged the whole cell, and is left out.", "These further numbers aren't settled. A state at a charge of +1 isn't counted, since the whole cell rearranged. If it is counted, then by r²SCAN+rVV10's own states, at +1 and −1, the uncounted state at a charge of +1 misses being stable by 0.65 eV."]}, "run_times": {"this_property": ["Our DFT code, r²SCAN single point, 2 runs (8 atoms): 8 s (36 k-points) and 12 s (147 k-points) on 4 vCPUs (AMD EPYC).", "Our DFT code, r²SCAN single point with band energies, 3 runs (8 atoms): from 8 s (75 k-points, bands at 4 k-points) to 13 s (36 k-points, bands at 39 k-points) on 4 vCPUs (AMD EPYC), summing to 30 s.", "Our DFT code, HSE06 single point (8 atoms, 75 k-points): 37 s on 16 vCPUs (AMD EPYC).", "Our DFT code, r²SCAN DFPT Γ-point phonons, permittivity and Born charges with their ground state (8 atoms, 5×5×5 k-mesh, 7×7×7 k-mesh for the density and further k-points of its own for the field's response): 2.1 min on 16 vCPUs (AMD EPYC).", "pydefect, finite-size charge corrections, 6 runs: 2 s each on 4 vCPUs, summing to 12 s.", "Its runs, timed or not, include those on the perfect crystal, and any on an element, but not those behind its hull of competing phases."]}}